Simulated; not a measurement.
{"formula": "MoP2O7", "space_group": "P2_1/c", "property": "magnetic ground state among collinear orders", "method": {"name": "r²SCAN+U (U = 2.7 eV on Mo)", "program": "dft", "known_error": "On oxides and halides with a U in our tests, it told rightly whether a magnet has a net moment or is an antiferromagnet in 158 of 184, missed measured ordered moments by 0.3 μB on average, and gave an order to 10 of 11 that really have none. Its competing phases and elements may have used any of our builds. Put on one zero, their energies agreed within 0.13 meV per atom in nine of ten, but about one magnetic run in fifty ended in another state."}, "notes": ["The moments are spins alone, and a site's is that within a sphere whose radius is about 0.4 of its atom's shortest bond. That holds only a third to three quarters of a 4d or 5d ion's spin.", "The gap in r²SCAN+U may be too narrow, but a U on Mo or W can also open a gap in a crystal that is really a metal."], "caution": "Some of these results are doubtful; see the notes after them.", "structure": {"cell": {"a": 8.785, "b": 5.242, "c": 13.424, "beta": 116.46}, "sites": [["Mo", "4e", 0.2289, 0.2461, 0.4681], ["P", "4e", 0.1886, 0.7382, 0.6188], ["P", "4e", 0.3352, 0.7405, 0.8605], ["O", "4e", 0.02, 0.7027, 0.1214], ["O", "4e", 0.1992, 0.0346, 0.0878], ["O", "4e", 0.2311, 0.574, 0.0493], ["O", "4e", 0.2313, 0.5539, 0.3817], ["O", "4e", 0.2634, 0.0238, 0.353], ["O", "4e", 0.3314, 0.7085, 0.2422], ["O", "4e", 0.4797, 0.2325, 0.0567]], "relaxed_in": "r²SCAN+U (U = 2.7 eV on Mo)", "starting_structure": "a calculated one from the Alexandria database"}, "values": {"magnetic_order": "antiferromagnetic", "kind_of_order_is_decided_in_this_method": true, "net_moment_μB_per_formula_unit": 0.0, "site_moments_μB": {"Mo": [1.12, -1.12]}, "list_of_orders": [{"order": "the ground state's order (spins opposed in none of the Mo–Mo pairs at 5.14 Å, none at 5.16 Å, all at 5.18 Å and all at 5.20 Å)", "energy_meV_per_magnetic_atom": -2.6}, {"order": "spins opposed in all of the Mo–Mo pairs at 5.14 Å, none at 5.16 Å, none at 5.18 Å and all at 5.20 Å", "energy_meV_per_magnetic_atom": -1.0}, {"order": "spins opposed in all of the Mo–Mo pairs at 5.14 Å, none at 5.16 Å, all at 5.18 Å and none at 5.20 Å", "energy_meV_per_magnetic_atom": -0.3}, {"order": "spins opposed in all of the Mo–Mo pairs at 5.14 Å, all at 5.16 Å, all at 5.18 Å and all at 5.20 Å", "energy_meV_per_magnetic_atom": -0.2}, {"order": "parallel spins", "energy_meV_per_magnetic_atom": 0}]}, "ground_state": {"method": "r²SCAN+U", "program": "dft", "energy_above_hull_meV_per_atom": 5}, "notes_on_the_results": {"notes": ["By their coarse meshes of k-points, the list's energies can be several meV off.", "The crystal lies 5 meV per atom above another structure of this formula, one from the Materials Project in space group P2_1.", "Spins are parallel out to 5.16 Å, and opposed in all of the Mo–Mo pairs at 5.18 Å and in all at 5.20 Å. The spins form (011) layers 2.4 Å apart, two up and two down.", "This is the lowest state found from 14 collinear starts. The list's distances and energies, per Mo, are from rougher runs with fewer k-points, on the structure relaxed from parallel spins. With the full k-points, and relaxed only where that promised a gain, this state lies 2.6 meV per Mo below parallel spins. Relaxing this order promised next to no gain, so its structure is the one to which the parallel start relaxed. The list leaves out further states, from 0.0 up.", "The electrons with a U may settle in several states, and this is the lowest that a search found in this cell."]}}